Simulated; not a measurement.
{"formula": "Ag2AsPS4", "space_group": "P1", "property": "effective masses", "method": {"name": "r²SCAN+rVV10 without spin–orbit coupling or phonons, as the bare bands' conductivity masses, averaged over each edge's carriers at 300 K", "program": "The DFT code and BoltzTraP2 26.3.1", "known_error": "In our tests against HSE06 with spin–orbit coupling, r²SCAN's mean masses were 8% off for the electrons of 12 semiconductors and 13% off for the holes of nine, which were mostly too light."}, "notes": ["A carrier's mass is the harmonic mean over directions.", "The distance to the next band is the least at one k-point, among the states within 0.1 eV of the edge.", "Coordinates of k are in the reciprocal axes of the conventional cell.", "The remaining notes are on the crystal's structure and ground state.", "r²SCAN+rVV10 puts Cu's and Ag's filled d levels too high, so such a compound's gap is typically 0.6 to 1.1 eV too narrow, and can close."], "caution": "The crystal's structure or ground state is in some doubt; see the notes after the results.", "values": {"electron_mass_mₑ": 0.96, "electron_masses_by_direction_mₑ": {"at 19° from [111]": 0.68, "at 22° from a": 1.2, "at 11° from [01−1]": 1.2}, "electron_density_of_states_mass_mₑ": 2.3, "effective_density_of_conduction_states_at_300_K_per_cm3": 8.7e+19, "conduction_bottom_at": "near k = (0, 0.06, −0.25)", "distance_to_the_next_conduction_band_eV": 0.31, "hole_mass_mₑ": 1.2, "hole_masses_by_direction_mₑ": {"at 6° from [1−1−1]": 0.59, "at 7° from [101]": 1.8, "at 23° from [11−1]": 4.7}, "hole_density_of_states_mass_mₑ": 3.2, "effective_density_of_valence_states_at_300_K_per_cm3": 1.5e+20, "valence_top_at": "zone-boundary point k = (0, 0.5, −0.5)", "distance_to_the_next_valence_band_eV": 0.13}, "structure": {"cell": {"a": 5.566, "b": 5.547, "c": 5.979, "alpha": 91.21, "beta": 91.52, "gamma": 98.86}, "sites": [["Ag", "1a", 0, 0, 0], ["Ag", "1a", -0.0193, 1.0063, 0.497], ["As", "1a", 0.3631, 0.6145, 0.8093], ["P", "1a", 0.5843, 0.3532, 0.311], ["S", "1a", 0.2529, 0.4004, 0.1273], ["S", "1a", 0.3931, 0.2526, 0.6141], ["S", "1a", 0.6231, 0.9923, 0.2357], ["S", "1a", 0.975, 0.6401, 0.7444]], "relaxed_in": "r²SCAN+rVV10", "starting_structure": "a calculated one from the Alexandria database"}, "ground_state": {"method": "r²SCAN+rVV10", "program": "dft", "energy_above_hull_meV_per_atom": 108, "magnetic_order": "none"}, "notes_on_the_results": {"notes": ["The remaining notes are on the crystal's structure and ground state.", "The crystal's relaxation moved far from the starting structure."]}, "run_times": {"this_property": ["r²SCAN+rVV10 single point with band energies, 5 runs (8 atoms, 48 k-points): from 10 s (bands at 148 k-points) to 16 s (bands at 296 k-points) on 16 vCPUs (AMD EPYC), summing to 67 s.", "r²SCAN+rVV10 single point with band energies (8 atoms, 48 k-points, bands at 1 k-point): 10 s on 4 vCPUs (AMD EPYC).", "BoltzTraP2, band interpolation and Boltzmann transport (8 atoms, 4 bands, 668 irreducible k-points): 15 s on 4 vCPUs (AMD EPYC).", "Together these used 20 vCPU-minutes."]}}